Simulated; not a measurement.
{"formula": "Ta5S8", "space_group": "C2/m", "property": "magnetic ground state among collinear orders", "method": {"name": "r²SCAN+rVV10", "program": "dft", "known_error": "On metals with no moment on V to Ni or in an f shell in our tests, it told rightly whether a magnet has a net moment or is an antiferromagnet in 4 of 7, gave moments to 7 of 18 that have no magnetic order, and made weak magnets' moments several times too large. Its competing phases and elements may have used one too. Put on one zero, their energies agreed within 0.13 meV per atom in nine of ten, but about one magnetic run in fifty ended in another state."}, "notes": ["The moments are spins alone, and a site's is that within a sphere whose radius is about 0.4 of its atom's shortest bond.", "A label such as Ta1 counts that element's sites, in the structure's order.", "The values with spin–orbit coupling rest on a further run, with no atom moved and the spins started along c. All the others leave it out."], "caution": "Some of these results are doubtful; see the notes after them.", "structure": {"cell": {"a": 25.487, "b": 3.261, "c": 5.747, "beta": 102.03}, "sites": [["Ta", "2a", 0, 0, 0], ["Ta", "4i", 0.1293, 0, 0.1302], ["Ta", "4i", 0.3717, 0, 0.3631], ["S", "4i", 0.0637, 0, 0.7393], ["S", "4i", 0.1914, 0, 0.8587], ["S", "4i", 0.3093, 0, 0.6411], ["S", "4i", 0.4371, 0, 0.7548]], "relaxed_in": "r²SCAN+rVV10", "starting_structure": "a calculated one from the Materials Project"}, "values": {"magnetic_order": "antiferromagnetic", "kind_of_order_is_decided_in_this_method": true, "net_moment_μB_per_formula_unit": 0.0, "site_moments_μB": {"Ta1": [0.23, -0.23]}, "with_spin_orbit": {"sizes_of_spin_moments_μB": {"Ta": {"from": 0.0, "to": 0.12}}}, "without_it_on_the_same_k_points": {"sizes_of_spin_moments_μB": {"Ta": {"from": 0.0, "to": 0.18}}}, "list_of_orders": [{"order": "the ground state's order (spins opposed in all of the Ta1–Ta1 pairs at 3.26 Å and none at 5.75 Å)", "energy_meV_per_magnetic_atom": -4.6}, {"order": "no moments", "energy_meV_per_magnetic_atom": 0}]}, "ground_state": {"method": "r²SCAN+rVV10", "program": "dft", "energy_above_hull_meV_per_atom": 35}, "notes_on_the_results": {"notes": ["By their coarse meshes of k-points, the list's energies can be several meV off.", "The crystal lies 35 meV per atom above another structure of this formula, one built by analogy with a form of Nb₄VS₈, in space group P6_3/mmc.", "Spins are opposed in all of the Ta1–Ta1 pairs at 3.26 Å. The spins form alternating (110) layers, 3.2 Å apart. Only some starts reach its moments, and DFT often gives such a metal moments that the real one lacks, so this one's may not be real.", "This is the lowest state found from nine collinear starts. The list's distances and energies, per magnetic atom, are from rougher runs with fewer k-points, on the structure relaxed from parallel spins. With the two compared states relaxed and with the full k-points, this state lies 5.6 meV per magnetic atom below the state without moments. The atoms that count as magnetic here are 1/5 of the Ta."]}}